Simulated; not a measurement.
{"formula": "NH4Fe(HCO2)Cl2", "space_group": "C2/c", "property": "Bader charges", "method": {"name": "r²SCAN+U+rVV10 (U = 2.5 eV on Fe), with Bader's analysis of the density", "program": "our DFT code", "known_error": "In our tests on over 100 crystals, our DFT code's and VASP's mean charges of an element differed by 0.01 e in the median, and by about 0.3 e at most, in perchlorates, where our DFT code's match a calculation with all the electrons."}, "notes": ["Sites are numbered by element in the order of the structure's list, and are given only where an element's atoms differ by 0.05 e or more.", "A Bader charge is not an oxidation state: in a salt it's usually smaller, and in an alloy it also counts how the atoms share the space.", "Our own script averages the atoms' charges, and gives any maximum of the density on a bond between two like atoms of a non-metal or metalloid to those atoms.", "The remaining notes are on the crystal's structure and ground state.", "In our tests on oxides, the gap in r²SCAN with a U missed measured ones by 0.5 eV on average, and was about as often too wide as too narrow.", "r²SCAN+U+rVV10 can choose the wrong magnetic order, or give one to a crystal that really has none."], "caution": "The crystal's structure or ground state is in some doubt; see the notes after the results.", "values": {"mean_charges_e": {"N": -1.17, "H": 0.42, "Fe": 1.43, "C": 1.7, "O": -1.29, "Cl": -0.74}, "charges_of_unlike_sites_e": {"H1": 0.11, "H2": 0.52, "H3": 0.48}, "mean_basin_volumes_Å3": {"N": 16.1, "H": 3.4, "Fe": 10.3, "C": 6.6, "O": 15.8, "Cl": 29.9}}, "structure": {"cell": {"a": 7.842, "b": 11.04, "c": 6.912, "beta": 108.2}, "sites": [["N", "4e", 0, 0.3291, 0.25], ["H", "4e", 0, 0.6693, 0.25], ["H", "8f", 0.0182, 0.2757, 0.3779], ["H", "8f", 0.1089, 0.3843, 0.2675], ["Fe", "4a", 0, 0, 0], ["C", "4e", 0, 0.7686, 0.25], ["O", "8f", 0.0071, 0.1799, 0.59], ["Cl", "8f", 0.2326, 0.0466, 0.3324]], "relaxed_in": "r²SCAN+U+rVV10 (U = 2.5 eV on Fe)", "starting_structure": "a measured one from the Crystallography Open Database"}, "ground_state": {"method": "r²SCAN+U+rVV10", "program": "our DFT code", "energy_above_hull_meV_per_atom": 47, "magnetic_order": "ferromagnetic", "kind_of_order_is_decided_in_this_method": false}, "notes_on_the_results": {"notes": ["The remaining notes are on the crystal's structure and ground state.", "The magnetic order is undecided, since the lowest states are too close to rank with confidence."]}, "run_times": {"this_property": ["Our DFT code, r²SCAN+U+rVV10 single point with Bader charges (24 atoms, 160 k-points, spin-polarised): 72 s on 16 vCPUs (Intel Xeon)."]}}